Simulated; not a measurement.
{"formula": "ScPd2", "space_group": "C2/m", "property": "optical response and colour of a metal", "method": {"name": "r²SCAN", "program": "dft", "known_error": "In our tests on 21 metals, its reflectance near 633 nm missed the measured one by 4 percentage points in the median, but by 19 to 28 in copper, TiN and AuAl₂, and in an earlier test by 38 in VN."}, "notes": ["The spectrum is that of independent particles, without local fields or spin–orbit coupling. The free electrons' damping isn't calculated, but taken as 0.1 eV. The transitions between bands are smeared by 0.1 eV, and their lifetimes, which would smooth peaks and dips, are left out.", "A reflectance is a flat surface's at normal incidence, and the colour is that of its mirror reflection in daylight. They and ε are means over polarisations. The film is free-standing and has that mean ε, and the sunlight is AM1.5G. The sphere is far smaller than the wavelength, and a value for a range is a mean over photon energy. The dip is the lowest clear local minimum from 390 to 750 nm, and its place is only rough.", "The lowest plasmon is taken as the first energy at which ε₁ rises through zero with an ε₂ under 2, or under 5 if that zero is sharp. The strongest peak of energy loss can lie far higher. Over 8 eV ε₁ often grazes zero, so the plasmon can be many eV wide, and another zero could have counted. Its energy hasn't been tested against measurement."], "structure": {"cell": {"a": 8.861, "b": 4.093, "c": 5.581, "beta": 103.58}, "sites": [["Sc", "4i", 0.3568, 0, 0.2028], ["Pd", "2a", 0, 0, 0], ["Pd", "2c", 0, 0, 0.5], ["Pd", "4i", 0.3242, 0, 0.6864]], "relaxed_in": "r²SCAN", "starting_structure": "a calculated one from the Alexandria database"}, "values": {"unscreened_plasma_energy_of_free_electrons_eV": 4.24, "least_unscreened_plasma_energy_over_polarisations_eV": 3.92, "polarisation_of_plasmon_and_onset": "in the direction in which the crystal conducts best", "lowest_plasmon_eV": 9.86, "interband_onset_eV": null, "reflectance_percent": {"450 nm": 47, "550 nm": 48, "633 nm": 50, "650 nm": 50}, "permittivity_at_633_nm": {"ε1": 4.8, "ε2": 20}, "dip_in_reflectance": {"wavelength_nm": 420, "reflectance_percent": 46}, "interband_ε2": {"0.5 eV": 24, "0.75 eV": 26, "1 eV": 28, "1.25 eV": 22, "1.5 eV": 18, "2 eV": 19, "3 eV": 15, "5 eV": 9.4}, "colour_CIELAB": {"L*": 75, "a*": 1, "b*": 1, "C*": 2}, "sunlight_absorbed_by_an_opaque_piece_percent": 48, "daylight_through_a_10_nm_film_percent": 25, "width_of_hyperbolic_range_eV": 0.0, "absorption_of_a_small_sphere_in_water_um2_per_um3": {"400 to 700 nm": 13, "700 to 1350 nm": 6.1}, "mean_interband_ε2_from_800_to_2500_nm": 24}, "ground_state": {"method": "r²SCAN", "program": "dft", "energy_above_hull_meV_per_atom": 9, "magnetic_order": "none"}, "notes_on_the_results": {"notes": ["The free electrons' plasma energy is 4.24 eV (4.6 at 27° from a, 4.1 along b and 3.9 at 41° from c). The plasmon is given for light polarised in the direction in which the crystal conducts best. That polarisation's ε₁ first rises through zero at 1.39 eV, but with an ε₂ of 15 that is too damped to count as a plasmon. The lowest zero that is sharp, or has little loss, is the plasmon at 9.86 eV.", "Up to 8 eV, the mean ε₂ of the transitions between bands has a local peak of 28 at 0.9 eV. For light polarised in the direction in which the crystal conducts best, the ε₂ of the transitions between bands is already over 1 at 0.3 eV, the lowest energy that is looked at, so no onset is given. A clear window, in which it stays under 1 just above the plasmon, is looked for only where the plasmon lies under 5 eV.", "At 633 nm, by axis, ε is 1.6 + 22i along b, 4.5 + 14i at 37° from c and 8.2 + 25i at 51° from a. Depending on the polarisation, the reflectance runs from 42 to 54%, a contrast of 11 points by the unrounded values.", "The absorption of a small sphere of it in water has no strong, clear peak between 0.5 and 5 eV, but rises to 56 μm² per μm³ by 5 eV. The sphere's plasmon needs ε₁ near −3.5 and a small ε₂.", "From 3.22 eV to 4.09 eV, ε₁ is negative for one polarisation and positive for another, and that is the widest of several such stretches. But to count as hyperbolic it has to be larger in size than ε₂ in both, and no such range is 0.05 eV wide. Within that stretch it comes nearest at 3.40 eV, where ε is −1.6 + 15i nearly perpendicular to the ab plane and 3.7 + 16i along b.", "The remaining notes are on the crystal's structure and ground state.", "Another structure of this formula, one from Alexandria in space group Pnma, lies 8 meV per atom below the crystal."]}, "run_times": {"this_property": ["r²SCAN single point with independent-particle optics (6 atoms, 648 k-points, 324-point k-mesh for the optics, 108 bands, k·p interpolation between the k-points): 71 s on 4 vCPUs (AMD EPYC)."]}}